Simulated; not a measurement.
{"formula": "RhPt6Au", "space_group": "P4/mmm", "property": "band gap", "method": {"name": "HSE06, without phonons or spin–orbit coupling", "program": "dft", "known_error": "In our tests HSE06 closed several narrow gaps, of up to 0.3 eV, and an optical one of 0.75 eV. A zero can also be false where the real crystal has a lower symmetry."}, "notes": ["The remaining notes are on the crystal's structure and ground state.", "The magnetic orders were compared without spin–orbit coupling, which is strong on Rh, and can change which is lowest.", "r²SCAN can give a metal moments that are too large, or that the real one lacks, and can choose the wrong order."], "values": {"band_gap_eV": 0.0}, "structure": {"cell": {"a": 3.953, "c": 7.9}, "sites": [["Rh", "1a", 0, 0, 0], ["Pt", "1c", 0.5, 0.5, 0], ["Pt", "1d", 0.5, 0.5, 0.5], ["Pt", "4i", 0, 0.5, 0.2428], ["Au", "1b", 0, 0, 0.5]], "relaxed_in": "r²SCAN", "starting_structure": "a calculated one from the Alexandria database"}, "ground_state": {"method": "r²SCAN", "program": "dft", "energy_above_hull_meV_per_atom": 25, "band_gap_eV": 0.0, "band_gap_with_spin_orbit_eV": 0.0, "magnetic_order": "ferromagnetic"}, "notes_on_the_results": {"notes": ["Neither spin has a gap at the Fermi level in HSE06."]}, "run_times": {"this_property": ["HSE06 single point with band energies (8 atoms, 128 k-points, bands at 7 k-points, spin-polarised): 35 s on 16 vCPUs (AMD EPYC).", "HSE06 single point (8 atoms, 128 k-points, spin-polarised): 32 s on 16 vCPUs (AMD EPYC).", "Together these used 18 vCPU-minutes."]}}